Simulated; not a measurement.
{"formula": "CuRhIrS4", "space_group": "Imma", "property": "orbital make-up of the electronic states", "method": {"name": "r²SCAN, with Löwdin's projections of the states", "program": "our DFT code", "known_error": "In our tests on 61 crystals, our DFT code and VASP agreed within 0.05 eV on a centre and 1 point on a share nine times in ten, but another choice of orbitals often changes a share by 10 to 60% of itself, and typically moves a centre by 0.1 eV, or by 0.3 for an early metal's d and 0.7 for a metal's p."}, "notes": ["Our DFT code projects the states on free atoms' orbitals, made orthogonal by Löwdin's method, and our own script averages over energy, so counts and shares are approximate.", "A shell's centre is the mean energy of the middle 80% of its filled states, over all its element's atoms, and its marks are the means around their 10% and 90% points. Its count includes its share of the bonds, so a formally empty shell has one too.", "Energies are from the Fermi level, and states are counted down to −12 eV, or −17 for S 3p. A shell may have gaps between its marks, so its centre is a mean and needn't be a level. Weight in a distant band can pull a mark far out, and the centre too.", "Densities of states are of both spins, and are converged to about 5%, except beside narrow peaks and in dips. Those at the Fermi level are averaged over about 0.1 eV, so beside a steep edge they take in its tail.", "The rest of the states lies in shells that aren't named, such as most elements' outer s, or in no orbital, as between the atoms. Most metals' empty p shells aren't projected on, so their neighbours' counts and shares take in part of that weight.", "These states are calculated without spin–orbit coupling, which would split Ir 5d."], "structure": {"cell": {"a": 6.88, "b": 7.026, "c": 9.815}, "sites": [["Cu", "4e", 0, 0.25, 0.6281], ["Rh", "4c", 0.25, 0.25, 0.25], ["Ir", "4a", 0, 0, 0], ["S", "8h", 0, 0.0176, 0.2404], ["S", "8i", 0.2302, 0.25, 0.0083]], "relaxed_in": "r²SCAN", "starting_structure": "a calculated one from the Alexandria database"}, "values": {"filled_shells": {"Cu 3d": {"electrons_per_atom": 9.6, "centre_eV": -2.36, "lower_mark_eV": -4.2, "upper_mark_eV": -1.1}, "Rh 4d": {"electrons_per_atom": 7.8, "centre_eV": -2.77, "lower_mark_eV": -5.6, "upper_mark_eV": -0.8}, "Ir 5d": {"electrons_per_atom": 7.5, "centre_eV": -3.06, "lower_mark_eV": -6.0, "upper_mark_eV": -0.7}, "S 3p": {"electrons_per_atom": 4.5, "centre_eV": -4.15, "lower_mark_eV": -6.4, "upper_mark_eV": -0.9}}, "states_at_the_fermi_level_per_eV_per_atom": 0.57, "mean_states_per_eV_per_atom_in_ranges_from_the_fermi_level": {"−1.5 to 0 eV": 0.89, "−0.3 to 0 eV": 0.62, "0 to 0.3 eV": 0.46, "0 to 1.5 eV": 0.14}, "shares_at_the_fermi_level_percent": {"S 3p": 54, "Ir 5d": 19, "Cu 3d": 14, "Rh 4d": 11, "the rest": 3}, "states_at_the_fermi_level_per_eV_per_atom_of_its_element": {"Cu 3d": 0.55, "Rh 4d": 0.42, "Ir 5d": 0.75, "S 3p": 0.53}}, "ground_state": {"method": "r²SCAN", "program": "our DFT code", "energy_above_hull_meV_per_atom": 0, "magnetic_order": "none"}, "notes_on_the_results": {"notes": ["Within 1.5 eV of the Fermi level the density of states, per eV and atom and averaged over about 0.1 eV, is highest (1.30) at the lower end of that range. Unaveraged, it is under 0.002, as in a gap or a very light band, from about +0.38 to +1.08 eV."]}, "run_times": {"this_property": ["Our DFT code, r²SCAN single point with density of states (14 atoms, 7×7×7 k-mesh, 12×12×12 k-mesh for the density of states): 42 s on 16 vCPUs (AMD EPYC)."]}}